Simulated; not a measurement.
{"formula": "Sr2Ni3PdSb4", "space_group": "P-4m2", "property": "relaxed structure and formation energy", "method": {"name": "r²SCAN", "program": "dft", "known_error": "On compounds other than oxides and halides in our tests, it missed measured formation enthalpies by 0.06 eV per atom and volumes by 1.6% on average. Its competing phases and elements may have used any of our builds. Put on one zero, their energies agreed within 0.13 meV per atom in nine of ten, but about one magnetic run in fifty ended in another state."}, "notes": ["A learned potential took the relaxation's first steps, and DFT finished it. No distortion of lower symmetry was looked for, except any that an order of spins or orbitals brings, so the crystal may be unstable against one.", "The values with spin–orbit coupling rest on a further run, with no atom moved. All the others leave it out.", "The hull is built from a list of measured and predicted phases of these elements, in the same method. Most of those were relaxed by a learned potential and then loosely by DFT, which in a few left the potential's cell as it was.", "In our tests the cohesive energies of 22 transition metals missed by 0.4 eV per atom on average, and a compound carries its elements' errors in proportion.", "The states at the Fermi level are averaged over about 0.1 eV.", "A label such as Ni1 counts that element's sites, in the structure's order.", "Our list of phases has no other structure of this formula, so none was compared."], "structure": {"cell": {"a": 4.553, "c": 10.266}, "sites": [["Sr", "2g", 0, 0.5, 0.2443], ["Ni", "1a", 0, 0, 0], ["Ni", "2g", 0, 0.5, 0.6182], ["Pd", "1b", 0.5, 0.5, 0], ["Sb", "1c", 0.5, 0.5, 0.5], ["Sb", "1d", 0, 0, 0.5], ["Sb", "2g", 0, 0.5, 0.8668]], "relaxed_in": "r²SCAN", "before_relaxation": {"source": "a calculated one from the Alexandria database", "space_group": "P-4m2", "cell": {"a": 4.6, "c": 10.281}, "sites": [["Sr", "2g", 0, 0.5, 0.2436], ["Ni", "1a", 0, 0, 0], ["Ni", "2g", 0, 0.5, 0.6185], ["Pd", "1b", 0.5, 0.5, 0], ["Sb", "1c", 0.5, 0.5, 0.5], ["Sb", "1d", 0, 0, 0.5], ["Sb", "2g", 0, 0.5, 0.8671]]}}, "values": {"formation_energy_eV_per_atom": -0.637, "energy_above_hull_meV_per_atom": 4, "cohesive_energy_eV_per_atom": 3.82, "band_gap_eV": 0.0, "states_at_fermi_level_per_eV_per_atom": 0.56, "unenhanced_sommerfeld_coefficient_mJ_per_K2_per_mol_of_atoms": 1.31, "density_g_per_cm3": 7.37, "volume_Å3_per_atom": 21.28, "magnetic_order": "none", "formation_energy_with_spin_orbit_eV_per_atom": -0.634, "band_gap_with_spin_orbit_eV": 0.0, "states_at_fermi_level_with_spin_orbit_per_eV_per_atom": 0.56, "dimensions_of_bonding": 3, "is_polar": false, "nearest_neighbours_Å": {"Ni–Sb": 2.55, "Pd–Sb": 2.66, "Sr–Ni": 3.39}, "neighbours": {"Sr": "6 Ni (2 at 3.39 and 4 at 3.52 Å), 2 Pd at 3.39 Å and 8 Sb (4 at 3.42 and 4 at 3.48 Å) [1 more Sb at 3.88 Å]", "Ni1": "4 Sb at 2.66 Å, 4 Pd at 3.22 Å and 4 Sr at 3.39 Å", "Ni2": "5 Sb (1 at 2.55 and 4 at 2.58 Å) and 4 Sr at 3.52 Å", "Pd": "4 Sb at 2.66 Å, 4 Ni at 3.22 Å and 4 Sr at 3.39 Å", "Sb1 and Sb2": "4 Ni at 2.58 Å, 4 Sb at 3.22 Å and 4 Sr at 3.48 Å", "Sb3": "3 Ni (1 at 2.55 and 2 at 2.66 Å), 2 Pd at 2.66 Å and 4 Sr at 3.42 Å [1 more Sr at 3.88 Å]"}, "lowest_mixture_of_other_formulas": [{"formula": "NiSb", "space_group": "P6_3/mmc", "share_of_atoms": 0.44, "formation_energy_eV_per_atom": -0.255, "structure_is_from": "the Materials Project"}, {"formula": "SrPdSb", "space_group": "P-6m2", "share_of_atoms": 0.3, "formation_energy_eV_per_atom": -1.013, "structure_is_by_analogy": true}, {"formula": "Sr5Sb4", "space_group": "Cmce", "share_of_atoms": 0.18, "formation_energy_eV_per_atom": -1.251, "structure_is_by_analogy": true}, {"formula": "Ni", "share_of_atoms": 0.08}], "energy_above_that_mixture_meV_per_atom": 4}, "notes_on_the_results": {"notes": ["The formation energy is relative to fcc Sr (ferromagnetic in r²SCAN, unlike the real metal; the moments lower that metal by about 8 meV per Sr atom), ferromagnetic fcc Ni, fcc Pd (ferromagnetic in r²SCAN, unlike the real metal; the moments lower that metal by about 10 meV per Pd atom) and rhombohedral Sb.", "No lower state came from starting with parallel or opposed spins."]}, "run_times": {"relaxation_and_ground_state": ["The learned potential PET-OMat, first guess at the structure, which DFT may not use (10 atoms): 7 s on 4 vCPUs (Intel Xeon).", "r²SCAN single point, 8 runs: from 14 s (10 atoms, 144 k-points, light settings) to 78 s (20 atoms, 72 k-points, spin-polarised, light settings) on 4 vCPUs (AMD EPYC), summing to 4.5 min.", "r²SCAN single point (20 atoms, 72 k-points, spin-polarised, light settings): 32 s on 16 vCPUs (AMD EPYC).", "r²SCAN relaxation, 2 runs (10 atoms): 12 s (192 k-points, 4 steps) and 14 s (432 k-points, 3 steps) on 16 vCPUs (AMD EPYC).", "r²SCAN single point with band energies (10 atoms, 216 k-points, bands at 121 k-points): 18 s on 16 vCPUs (AMD EPYC).", "r²SCAN single point with density of states (10 atoms, 147 k-points, 1,176-point k-mesh for the density of states): 15 s on 16 vCPUs (AMD EPYC).", "r²SCAN+SOC single point with density of states (10 atoms, 147 k-points, 1,176-point k-mesh for the density of states): 60 s on 16 vCPUs (AMD EPYC).", "Together these used 59 vCPU-minutes."]}}